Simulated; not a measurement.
{"step": "NH* → H* + N*", "covered_by": "Al(CH3)*, 7 in the cell, or 7.5 a nm²", "face": "NiAl(110)", "about": "Part of a network of reactions for the thermal atomic layer deposition of NiAl on itself. The slab was cut from the crystal at rev-vdW-DF2's lattice (a = 2.881 Å), and is 6.2 Å thick, with its lowest 50% of atoms held and Al and Ni outermost. In rev-vdW-DF2 it had the lowest surface energy of 8 endings of 5 low-index faces that aren't polar, each in its smallest cell, at chemical potentials midway between those of the film's equilibria with its two neighbouring solids. In rev-vdW-DF2's tests of this slab with Cl, CO and an adatom, a finer k-mesh than the energies' moved an energy of adsorption by up to 0.02 eV (1.2%), a wider cell (where the site was the same) by 0.01 eV (1.1%), and more held layers by 0.04 eV (2.9%), where the percentages are of those energies' mean size.", "method": "Plane-wave PAW DFT in our DFT code. rev-vdW-DF2 made the structures and vibrations, from starts that learned potentials proposed, and r²SCAN+rVV10, optB88-vdW and RPBE are single points on those structures. optB88-vdW is close kin to rev-vdW-DF2, so their agreement shows little. RPBE has no dispersion, so it binds large fragments too weakly, to the slab and to each other. A star marks what is adsorbed. Energies are electronic, with no zero-point energy unless they say so. PET-MAD ran with D3 dispersion. The slab is Al32Ni32, with its lowest 32 atoms held, in a cell of 0.94 nm² by 25 Å, with a dipole correction. Its k-mesh is 2×2 shifted for structures and 3×3 for energies, which are extrapolated from a Gaussian smearing of 0.2 eV. Each energy had a search for lower electronic states. rev-vdW-DF2's also tested for a magnet, and the other methods have spin only where it found one. In a bond or a structure the slab's atoms are marked (s) and the layer's (l), and z is from the slab's highest atom under the layer alone. Atoms count as bonded within 1.22 times the sum of their covalent radii plus 0.1 Å, and hollows of different stacking aren't told apart. Wavenumbers are with the slab held still, so by the reduced mass the stretch of a bond to one of its atoms is too low, by up to about half where that atom is much the lighter. The layer is held still too, so the stretch of a heavy atom's bond to one of its light atoms can be several times too low. The layer's copies are spectators, and whatever the equation names is added to them. Every structure has that same count, which stay whole on the slab but are arranged anew, and its energy is taken against the layer alone, as its own search arranged it, which needn't be the lowest way. What is added can squeeze the spectators into the rest of a small cell, which can cost more than on a wide face at this coverage. Only a metal atom that is added, bare or in a complex, may bond to spectators, and not if one of its ligands is their like. Any other bond to one counts as another species, and so as another step. Whether such a layer would form, or last at a process's temperature, isn't tested here. Each reactant and product is at its lowest found, in a cell of its own with the whole layer.", "the_layer_alone_in_rev-vdW-DF2": {"copies_by_their_bonds": {"Al to 2 Al and 2 Ni": 7}, "contacts_of_bonding_length_between_copies": {"Al–Al": 6}}, "search": "The learned potential PET-MAD began 36 scans and 80 guesses with the bonds half made, tried tops in 96 further arrangements of the spectators, and refined the lowest. DFT tried 2 of its lowest paths, and a lower one may exist. Moves between sites, of the spectators too, are taken to be faster than the step.", "known_errors": ["Against 15 barriers of small molecules on Ru, Rh, Ir and NiAl, derived from measurements (three are those of functionals that match molecular beams, one of them RPBE), the mean absolute error was 0.41 eV (46% of the mean size) in rev-vdW-DF2, 0.50 (55%) in r²SCAN+rVV10, 0.35 (39%) in optB88-vdW and 0.16 (18%) in RPBE. On average rev-vdW-DF2 put the 7 from the gas 0.56 eV (77%) too low, the 5 splittings on the surface 0.29 eV (31%) too low and the 3 recombinations 0.28 eV (22%) too high. In rev-vdW-DF2, 29 differences between them of over 0.2 eV (0.87 on average) were 58% off, and 86% had the right sign. So rev-vdW-DF2 missed our pass mark (0.2 eV and 25%, with differences under 50% off and 85% right in sign). RPBE met it. Trends between faces are barely tested. No measured case had a halogen, a precursor or a large ligand, or was on Mo or a silicide.", "That check is of clean faces. Among spectators only two values were checked, water's binding among O on Ru and CO's barrier to burning among O on Rh (with 0.44 of a layer, against the measured 0.5), and the mean absolute error was 0.18 eV (20% of the mean size) in rev-vdW-DF2, 0.33 (37%) in r²SCAN+rVV10, 0.18 (21%) in optB88-vdW and 0.27 (30%) in RPBE. These are too few for a pass.", "A lower arrangement may exist. A fragment that is no step's reactant has seldom had such a start.", "Of 161 random states and tops on covered faces, a search twice as long from another seed found one lower by over 0.1 eV for 29 (18%), by 1.12 eV at most, and only a higher one for 25. It found one for 1 of the 2 that had none.", "In 14 random cases with no spin in the narrower cells, VASP's r²SCAN+rVV10 gave the saddles' heights over their two ends within 0.008 eV of this program's on average (1.0% of their mean size), and 0.04 eV at worst."], "outcome": "The top is a saddle that was converged on DFT's forces, with a negative curvature along its mode. DFT relaxations from its two sides gave the structures before and after it. Those could stop at 0.05 eV/Å, so either may be a shelf and no true minimum.", "top_above_the_reactants_eV": {"covered": {"rev-vdW-DF2": 2.79, "r²SCAN+rVV10": 3.05, "optB88-vdW": 2.81, "RPBE": 2.75, "range": "0.30 eV, 11% of their mean size (0.26 eV without RPBE)"}, "clean": {"rev-vdW-DF2": 1.75, "r²SCAN+rVV10": 1.78, "optB88-vdW": 1.82, "RPBE": 1.83}}, "top_above_the_products_eV": {"covered": {"rev-vdW-DF2": 1.99, "r²SCAN+rVV10": 2.26, "optB88-vdW": 2.0, "RPBE": 1.94, "range": "0.32 eV, 16% of their mean size (0.27 eV without RPBE)"}, "clean": {"rev-vdW-DF2": 1.31, "r²SCAN+rVV10": 1.45, "optB88-vdW": 1.34, "RPBE": 1.26}}, "reaction_energy_eV": {"covered": {"rev-vdW-DF2": 0.79, "r²SCAN+rVV10": 0.78, "optB88-vdW": 0.8, "RPBE": 0.81, "range": "0.03 eV, 4% of their mean size (0.02 eV without RPBE)", "signs": "agree"}, "clean": {"rev-vdW-DF2": 0.43, "r²SCAN+rVV10": 0.34, "optB88-vdW": 0.49, "RPBE": 0.57}}, "rise_of_the_top_from_the_clean_face_eV": {"rev-vdW-DF2": 1.65, "r²SCAN+rVV10": 1.88, "optB88-vdW": 1.64, "RPBE": 1.65, "range": "0.24 eV, 14% of their mean size (0.24 eV without RPBE)", "signs": "agree"}, "rates": {"about": "By transition-state theory, at kT/h over the highest in free energy of the top and the two sides, with no tunnelling, diffusion or count of equivalent paths. Where two fragments meet, a constant is per site, and is to be multiplied by both coverages. The adsorbate's atoms vibrate harmonically on a rigid slab, with imaginary modes and those under 50 cm⁻¹ raised to that, which understates the entropy of what is loosely bound. They leave out the layer's own vibrations and the entropy of its arrangements.", "°C": [200, 300, 400], "forward": {"rev-vdW-DF2_zero_point_change_to_the_top_eV": -0.18, "rev-vdW-DF2_prefactor_over_the_top_at_300_°C_per_s": "1.4e+13", "log10_rate_constant_per_s": {"rev-vdW-DF2": [-14.6, -9.7, -6.2], "r²SCAN+rVV10": [-17.4, -12.0, -8.2], "optB88-vdW": [-14.9, -9.9, -6.4], "RPBE": [-14.2, -9.4, -5.9], "range": [3.2, 2.6, 2.3], "range_without_RPBE": [2.8, 2.3, 2.0]}}, "backward": {"rev-vdW-DF2_zero_point_change_to_the_top_eV": -0.02, "rev-vdW-DF2_prefactor_over_the_top_at_300_°C_per_s": "8.3e+12", "log10_rate_constant_per_s": {"rev-vdW-DF2": [-8.2, -4.4, -1.8], "r²SCAN+rVV10": [-11.0, -6.8, -3.8], "optB88-vdW": [-8.2, -4.5, -1.9], "RPBE": [-7.5, -3.9, -1.4], "range": [3.5, 2.9, 2.4], "range_without_RPBE": [2.8, 2.4, 2.0]}}}, "in_rev-vdW-DF2": {"apart": {"NH*": "N to 2 Al and 2 Ni", "H*": "H to 2 Ni", "N*": "N to 2 Al and 2 Ni"}, "along_the_path": {"before": {"eV_against_the_top_on_the_structures_mesh": -1.57, "parting_N1–H2_Å": 1.03, "bonded": "N to 2 Al and 2 Ni"}, "top": {"eV_against_the_top_on_the_structures_mesh": 0.0, "parting_N1–H2_Å": 1.62, "bonded": "N to 2 Al and 2 Ni; H to 1 Ni"}, "after": {"eV_against_the_top_on_the_structures_mesh": -0.8, "parting_N1–H2_Å": 3.18, "bonded": "N to 2 Al and 2 Ni; H to 2 Ni"}}, "at_the_top": {"bonds_to_the_slab_Å": {"N1–Ni(s)": [1.9, 1.98], "N1–Al(s)": [1.97, 1.97], "H2–Ni(s)": [1.53]}, "bader_charge_e": -1.67, "bader_charges_e": {"N1": -1.68, "H2": 0.01}, "work_function_eV": {"the_layer_alone": 4.16, "with_it": 4.29}, "wavenumbers_cm-1": "1023i 303 352 430 517 1670", "to_the_nearest_spectators_Å": ["H2–H(l) 3.27", "H2–Al(l) 3.85", "N1–Al(l) 3.99"], "structure_Å": "N1 0.00 0.00 0.62; H2 -0.86 -1.18 1.34; Al(s) -1.52 0.99 -0.15; Al(s) 1.44 -1.11 -0.13; Ni(s) 1.08 1.55 0.84; Ni(s) -1.06 -1.48 -0.15; H(l) 0.04 -3.55 3.41; Al(l) -3.11 -4.25 1.85; Al(l) -3.22 2.05 1.79"}}, "notes_on_the_results": {"doubts": ["In rev-vdW-DF2 1 of 5 starts of NH* didn't stay as they were. The lowest of those bonded to a spectator, or changed or pushed off one, 0.38 eV above the given state.", "The top, with the layer, moves an atom of the slab by about 1.29 Å, so it doesn't simply lie on the face as that was cut."]}, "run_times": ["a search for a fragment's layers with the learned potential PET-MAD (119 atoms): 1,716 s on 16 vCPUs (AMD EPYC).", "anneals by molecular dynamics, and relaxations with a learned potential, and not DFT (99 atoms): 144 s on one shared H100.", "relaxations with a learned potential, and not DFT (99 atoms): 2 s on one shared H100.", "rev-vdW-DF2 relaxation of a slab in our DFT code, 4 runs (99 atoms): 70 to 125 s each on 16 vCPUs (AMD EPYC, Intel Xeon).", "rev-vdW-DF2 single point on a slab in our DFT code, with a search for lower electronic states, 3 runs (99 to 101 atoms): 36 to 195 s each on 16 vCPUs (AMD EPYC).", "a search for a fragment's poses with the learned potential PET-MAD (66 atoms): 116 s on 16 vCPUs (Intel Xeon).", "a search for a step's saddles with the learned potential PET-MAD, 2 runs (66 to 101 atoms): 328 to 1,223 s each on 16 vCPUs (AMD EPYC).", "a search for a fragment's poses among spectators with the learned potential PET-MAD (101 atoms): 415 s on 16 vCPUs (Intel Xeon).", "rev-vdW-DF2 search for a saddle and its ends in our DFT code, with the learned potential PET-MAD choosing the steps (101 atoms): 402 s on 16 vCPUs (AMD EPYC).", "r²SCAN+rVV10 single point on a slab in our DFT code, with a search for lower electronic states, 2 runs (99 to 101 atoms): 129 to 226 s each on 16 vCPUs (AMD EPYC, Intel Xeon).", "optB88-vdW single point on a slab in our DFT code, with a search for lower electronic states, 2 runs (99 to 101 atoms): 33 to 62 s each on 16 vCPUs (AMD EPYC, Intel Xeon).", "RPBE single point on a slab in our DFT code, with a search for lower electronic states, 2 runs (99 to 101 atoms): 22 to 32 s each on 16 vCPUs (AMD EPYC, Intel Xeon).", "rev-vdW-DF2 force constants of an adsorbate by finite differences in our DFT code (101 atoms): 244 s on 16 vCPUs (Intel Xeon)."]}